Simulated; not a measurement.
{"material": "amorphous Si₀.₆Hf₀.₄O₂ on monolayer WS₂", "family": "amorphous insulators on monolayer channels", "design": {"channel": "WS2", "host": "Si", "guest": "Hf", "share": 0.4, "nitrogen": 0}, "what": "one periodic stack of amorphous Si₀.₆Hf₀.₄O₂ and monolayer WS₂, with two interfaces", "formula": "Hf16W12H8O84S24Si24", "method": "A stack is periodic, with one perfect trigonal prismatic sheet of 12 formula units between the two faces of a film of the insulator. The film was melted and quenched alone by the learned potential PET-MAD, with every mass set to 25 u, and four hydrogens on each face, which extra anions balance (two H₂O in an oxide). Restraints kept it within 21 Å, the anions apart, and each hydrogen on an anion near its face. That potential, with D3's dispersion, laid the sheet on the film and set the stack's height. Then r²SCAN+rVV10 relaxed its atoms for up to about eight steps at Γ, and r²SCAN at one other k-point lined up the sheet and the film's middle by the potentials at their atoms. The insulator's edges are medians over 6 cells of the glass alone, which PET-MAD quenched and r²SCAN relaxed. They are from PBE0 with 1/ε∞ of exact exchange, in one snapshot of PET-MAD's zero-point and 300 K vibrations. The sheet is cut from the 2H crystal, as r²SCAN+rVV10 relaxes that. Its edges are the free sheet's in HSE06, each moved as spin–orbit coupling moves r²SCAN's. The code is our DFT code, but for the crystal, the spin–orbit shifts and the glass's ε∞, which are VASP's.", "check_against_measurements": {"summary": "This method failed its check, against 20 barriers for holes by photoemission on MoS₂ and WS₂ of one or more layers. A change of insulator was 1.31 eV off (root mean square), where 0.5 was allowed and predicting no change gives 1.28. The values were 1.0 eV off, and the worst, one each of TiO₂ and ZnO, 2.5 eV. Three changes of channel on silica were 0.95 eV off, against 0.57. Six conduction edges by internal photoemission were from 0.4 eV too low to 1.4 eV too high. These figures are from before hydrogen was tethered to the anions in the melt. The channel's gap, which the barrier for electrons subtracts, is unchecked, as are the density, the permittivity and the bonds.", "properties": {}}, "caveats": ["The barriers rest on the dipoles of the film's faces, which the potential and the assumed amount of hydrogen set, and the standard errors leave that out. The potential feels no long-range field, and nothing keeps a film unpolarised. So a stack's barriers are for the film's middle, between faces whose own can differ by 2 eV. An insulator that is grown on a sheet may meet it quite differently, and its screening of the sheet's gap isn't included.", "A stack has a gap if r²SCAN gives it over 0.3 eV at its one k-point. The others are averaged in, and the mean is unsound if they are the majority.", "By our own rule, a cell is partly crystallised if its cations' strongest Bragg peak is over half a perfect crystal's. Glassy ones have 0.15 to 0.4 of it, and some lie between.", "The hybrid's gaps of these glasses can miss those of real films by about 2 eV either way. Silica's is 9.9 eV against a measured 8.9 (Afanas'ev and Stesmans, 2000).", "The quick quench leaves defects in some films, such as molecules of water, or silicon with under four anions."], "against_photoemission": "This very pair wasn't compared. In the check's SiO₂ on monolayer WS₂, the barrier for holes is 0.97 eV above one group's measured value. In the check's SiO₂ on multilayer WS₂, the insulator's conduction edge over the channel's valence edge is 0.59 eV above one group's measured value, and the barrier for holes is 0.85 eV above one group's measured value. This design may miss by another amount.", "this_stack": {"electron_barrier_ev": 1.411, "hole_barrier_ev": 4.479, "r2scan_gap_at_one_k_point_ev": 2.492}, "mean_of_all_stacks": {"electron_barrier_ev": 1.982, "hole_barrier_ev": 3.908, "percent_with_a_gap": 100.0}, "partly_crystallised": false, "strongest_bragg_peak_of_the_cations": 0.235, "closest_pair_across_without_hydrogen": {"atoms": "S–O", "angstrom": 3.24}, "hydrogens_on_no_anion": 0, "oxygens_with_two_or_more_hydrogens": 0, "silicons_with_under_four_anions": 0, "quench_ps": 13.8, "structure_from_learned_potential": {"lattice_angstrom": [[10.97, 0.0, 0.0], [-5.485, 9.5, 0.0], [0.0, 0.0, 26.86]], "sites_fractional": [["W", 0.1676, 0.6736, 0.0507], ["S", 0.8343, 0.3388, 0.9921], ["S", 0.8345, 0.3388, 0.1085], ["W", 0.3344, 0.0062, 0.0511], ["S", 0.0013, 0.672, 0.9922], ["S", 0.0007, 0.6724, 0.1088], ["W", 0.1681, 0.1723, 0.0507], ["S", 0.8341, 0.8382, 0.9921], ["S", 0.8348, 0.839, 0.1081], ["W", 0.3351, 0.5055, 0.0506], ["S", 0.0017, 0.1724, 0.9924], ["S", 0.0001, 0.1724, 0.1085], ["W", 0.5012, 0.8385, 0.0508], ["S", 0.1688, 0.5074, 0.9929], ["S", 0.1674, 0.5062, 0.1076], ["W", 0.5008, 0.3386, 0.0509], ["S", 0.1685, 0.006, 0.9925], ["S", 0.1669, 0.0054, 0.1091], ["W", 0.6678, 0.6718, 0.0506], ["S", 0.3345, 0.339, 0.9925], ["S", 0.3342, 0.3396, 0.109], ["W", 0.8346, 0.0049, 0.0502], ["S", 0.501, 0.6722, 0.9924], ["S", 0.5012, 0.6722, 0.1087], ["W", 0.6676, 0.1722, 0.0506], ["S", 0.3351, 0.8402, 0.9931], ["S", 0.335, 0.8391, 0.1091], ["W", 0.8341, 0.5056, 0.0505], ["S", 0.5008, 0.1721, 0.9927], ["S", 0.502, 0.1725, 0.1091], ["W", 0.0014, 0.8388, 0.0504], ["S", 0.667, 0.5052, 0.9925], ["S", 0.6678, 0.5059, 0.1089], ["W", 0.0006, 0.3388, 0.0502], ["S", 0.6674, 0.0052, 0.9923], ["S", 0.6685, 0.0053, 0.1079], ["Hf", 0.305, 0.5309, 0.7109], ["O", 0.2285, 0.8561, 0.4452], ["O", 0.9194, 0.5155, 0.7464], ["Si", 0.9596, 0.4554, 0.7958], ["Si", 0.5159, 0.886, 0.7265], ["O", 0.1811, 0.4758, 0.2212], ["Si", 0.4851, 0.508, 0.8151], ["Hf", 0.1245, 0.4412, 0.6089], ["O", 0.9173, 0.8417, 0.2367], ["O", 0.5255, 0.7687, 0.367], ["Si", 0.8026, 0.0595, 0.6701], ["O", 0.2215, 0.4719, 0.5401], ["Si", 0.2313, 0.796, 0.5883], ["O", 0.7239, 0.834, 0.3009], ["O", 0.3897, 0.0962, 0.5036], ["O", 0.291, 0.263, 0.4887], ["Si", 0.127, 0.4236, 0.3996], ["O", 0.4789, 0.545, 0.5301], ["O", 0.6365, 0.0043, 0.6848], ["O", 0.8652, 0.44, 0.3681], ["O", 0.0555, 0.529, 0.2981], ["O", 0.8042, 0.5978, 0.3154], ["O", 0.0127, 0.0969, 0.8049], ["O", 0.555, 0.0272, 0.5941], ["O", 0.7584, 0.1312, 0.5295], ["O", 0.3121, 0.723, 0.8829], ["O", 0.8842, 0.4817, 0.843], ["O", 0.3638, 0.15, 0.6803], ["O", 0.206, 0.0961, 0.566], ["O", 0.7491, 0.7811, 0.4647], ["O", 0.6338, 0.3522, 0.2656], ["O", 0.1915, 0.3075, 0.733], ["O", 0.671, 0.6136, 0.2409], ["O", 0.0351, 0.2335, 0.5813], ["O", 0.1303, 0.5343, 0.7976], ["Hf", 0.3607, 0.7828, 0.4042], ["Si", 0.6735, 0.6114, 0.4552], ["O", 0.5798, 0.5721, 0.6123], ["O", 0.9108, 0.8408, 0.5461], ["Si", 0.0127, 0.5749, 0.6971], ["O", 0.4792, 0.9443, 0.4522], ["O", 0.6066, 0.8794, 0.7719], ["O", 0.4712, 0.3171, 0.5618], ["O", 0.4614, 0.4642, 0.702], ["Si", 0.3385, 0.1942, 0.5313], ["O", 0.4234, 0.9648, 0.7233], ["O", 0.853, 0.0005, 0.7173], ["Si", 0.0645, 0.9838, 0.7987], ["Hf", 0.4064, 0.6844, 0.5426], ["O", 0.2767, 0.4451, 0.6419], ["O", 0.6421, 0.6306, 0.8019], ["Si", 0.6731, 0.0043, 0.5682], ["O", 0.6781, 0.7252, 0.6948], ["O", 0.9536, 0.4264, 0.5473], ["O", 0.9184, 0.2231, 0.6765], ["O", 0.2451, 0.7351, 0.2512], ["O", 0.1107, 0.3833, 0.8861], ["Hf", 0.0102, 0.0288, 0.5837], ["Si", 0.9374, 0.3887, 0.3253], ["O", 0.3734, 0.5441, 0.7842], ["Si", 0.3686, 0.8674, 0.2814], ["O", 0.4219, 0.0248, 0.264], ["Si", 0.7514, 0.785, 0.2457], ["Hf", 0.4363, 0.5514, 0.3551], ["Hf", 0.9849, 0.1998, 0.7491], ["O", 0.6951, 0.5447, 0.5093], ["O", 0.5311, 0.4732, 0.3206], ["O", 0.3341, 0.8518, 0.341], ["Si", 0.6107, 0.8811, 0.3183], ["O", 0.424, 0.734, 0.7009], ["O", 0.3701, 0.6656, 0.471], ["Si", 0.5784, 0.4885, 0.5603], ["O", 0.3092, 0.557, 0.3054], ["O", 0.9201, 0.4965, 0.6461], ["O", 0.0415, 0.9773, 0.6509], ["O", 0.6735, 0.1196, 0.2065], ["Si", 0.8595, 0.5843, 0.3691], ["O", 0.983, 0.6512, 0.4765], ["Si", 0.8991, 0.8936, 0.4902], ["Hf", 0.497, 0.0764, 0.6568], ["O", 0.29, 0.9241, 0.628], ["Hf", 0.3176, 0.4476, 0.4746], ["Hf", 0.6323, 0.1676, 0.2718], ["O", 0.0207, 0.9027, 0.4531], ["O", 0.7924, 0.0067, 0.6118], ["O", 0.1912, 0.0507, 0.7544], ["O", 0.7531, 0.5737, 0.413], ["O", 0.7262, 0.4695, 0.5868], ["O", 0.0157, 0.3243, 0.3593], ["O", 0.4975, 0.831, 0.2728], ["O", 0.6947, 0.8493, 0.2028], ["Si", 0.3621, 0.9474, 0.4856], ["Hf", 0.9085, 0.579, 0.5421], ["O", 0.0664, 0.7278, 0.5797], ["Si", 0.7498, 0.426, 0.6432], ["O", 0.086, 0.742, 0.6951], ["O", 0.321, 0.843, 0.535], ["O", 0.2712, 0.4098, 0.3968], ["Hf", 0.1737, 0.9458, 0.6872], ["Hf", 0.3483, 0.2656, 0.7359], ["O", 0.5993, 0.8463, 0.5477], ["O", 0.0828, 0.3595, 0.4561], ["O", 0.5146, 0.5434, 0.4331], ["Hf", 0.9599, 0.2559, 0.5164], ["O", 0.9001, 0.289, 0.7855], ["O", 0.6527, 0.0398, 0.3281], ["Si", 0.2002, 0.5751, 0.2687], ["O", 0.9436, 0.0559, 0.5038], ["O", 0.122, 0.5174, 0.6886], ["O", 0.6629, 0.2642, 0.6554], ["O", 0.9367, 0.8421, 0.7756], ["O", 0.8389, 0.2798, 0.2857], ["Hf", 0.2642, 0.5446, 0.8524], ["O", 0.2666, 0.6716, 0.6014], ["O", 0.7105, 0.5108, 0.6824], ["O", 0.1302, 0.9656, 0.85], ["O", 0.4254, 0.5084, 0.8698], ["Si", 0.0563, 0.7812, 0.4383], ["Si", 0.6602, 0.5018, 0.2833], ["O", 0.454, 0.3522, 0.7965], ["Hf", 0.7409, 0.8024, 0.7613], ["Si", 0.6056, 0.5707, 0.6715], ["O", 0.0098, 0.7246, 0.3824], ["O", 0.1866, 0.5902, 0.3973], ["H", 0.772, 0.1572, 0.2], ["H", 0.1455, 0.494, 0.1911], ["H", 0.6171, 0.8621, 0.213], ["H", 0.983, 0.9371, 0.2458], ["H", 0.3748, 0.7823, 0.9084], ["H", 0.1448, 0.8865, 0.8533], ["H", 0.1101, 0.3112, 0.9065], ["H", 0.877, 0.4296, 0.8728]]}, "structure_after_r2scan": {"lattice_angstrom": [[10.97, 0.0, 0.0], [-5.485, 9.5, 0.0], [0.0, 0.0, 26.86]], "sites_fractional": [["W", 0.2315, 0.699, 0.041], ["S", 0.8979, 0.3652, 0.9822], ["S", 0.8983, 0.3653, 0.0991], ["W", 0.3985, 0.0327, 0.0413], ["S", 0.0652, 0.6988, 0.9823], ["S", 0.0647, 0.6986, 0.0994], ["W", 0.2318, 0.1986, 0.0411], ["S", 0.8982, 0.8648, 0.9822], ["S", 0.8982, 0.8651, 0.0991], ["W", 0.399, 0.5319, 0.0409], ["S", 0.0652, 0.1982, 0.9825], ["S", 0.0642, 0.1984, 0.0991], ["W", 0.5652, 0.865, 0.041], ["S", 0.2328, 0.5328, 0.9826], ["S", 0.2316, 0.5319, 0.0991], ["W", 0.565, 0.3652, 0.0411], ["S", 0.2322, 0.0324, 0.9827], ["S", 0.2312, 0.0317, 0.0996], ["W", 0.7315, 0.6986, 0.0408], ["S", 0.3984, 0.3647, 0.9827], ["S", 0.3984, 0.3653, 0.0996], ["W", 0.8979, 0.0314, 0.0407], ["S", 0.5649, 0.6986, 0.9823], ["S", 0.565, 0.6982, 0.0994], ["W", 0.7313, 0.1983, 0.0409], ["S", 0.3987, 0.8663, 0.983], ["S", 0.3986, 0.8655, 0.0996], ["W", 0.8983, 0.5322, 0.0408], ["S", 0.5647, 0.1987, 0.9826], ["S", 0.5655, 0.1989, 0.0997], ["W", 0.065, 0.8652, 0.0408], ["S", 0.7311, 0.5317, 0.9824], ["S", 0.732, 0.5323, 0.0994], ["W", 0.0647, 0.3652, 0.0406], ["S", 0.7312, 0.0315, 0.9823], ["S", 0.732, 0.0317, 0.0992], ["Hf", 0.2688, 0.52, 0.7188], ["O", 0.2083, 0.8547, 0.4456], ["O", 0.9107, 0.5153, 0.7484], ["Si", 0.9613, 0.4536, 0.794], ["Si", 0.4994, 0.8707, 0.7322], ["O", 0.1144, 0.4423, 0.2218], ["Si", 0.4739, 0.4994, 0.8204], ["Hf", 0.1183, 0.4545, 0.6092], ["O", 0.9086, 0.8127, 0.2504], ["O", 0.4993, 0.7508, 0.3673], ["Si", 0.789, 0.0517, 0.678], ["O", 0.2165, 0.4873, 0.5433], ["Si", 0.222, 0.8019, 0.5897], ["O", 0.7032, 0.8157, 0.3036], ["O", 0.3692, 0.0998, 0.5018], ["O", 0.2678, 0.2675, 0.4932], ["Si", 0.1077, 0.4072, 0.4033], ["O", 0.4644, 0.5481, 0.5331], ["O", 0.6226, 0.9943, 0.6921], ["O", 0.8663, 0.4466, 0.3823], ["O", 0.0301, 0.5129, 0.3037], ["O", 0.7788, 0.5619, 0.3193], ["O", 0.9981, 0.086, 0.8132], ["O", 0.522, 0.9829, 0.6025], ["O", 0.7325, 0.1325, 0.5407], ["O", 0.2838, 0.7176, 0.8708], ["O", 0.9389, 0.515, 0.8457], ["O", 0.3552, 0.1448, 0.6869], ["O", 0.1891, 0.0929, 0.568], ["O", 0.7302, 0.7804, 0.467], ["O", 0.5915, 0.3273, 0.2663], ["O", 0.1708, 0.2963, 0.7399], ["O", 0.6553, 0.5979, 0.2449], ["O", 0.0192, 0.2399, 0.5816], ["O", 0.1306, 0.5098, 0.7837], ["Hf", 0.3467, 0.7791, 0.4051], ["Si", 0.652, 0.6103, 0.4577], ["O", 0.5557, 0.5647, 0.6165], ["O", 0.8958, 0.8445, 0.5494], ["Si", 0.99, 0.5797, 0.6965], ["O", 0.461, 0.9484, 0.4512], ["O", 0.5906, 0.8634, 0.7774], ["O", 0.4526, 0.3156, 0.5635], ["O", 0.4303, 0.4576, 0.7068], ["Si", 0.3193, 0.1948, 0.5327], ["O", 0.4049, 0.9477, 0.7284], ["O", 0.8382, 0.9885, 0.7244], ["Si", 0.0504, 0.9735, 0.8044], ["Hf", 0.4034, 0.697, 0.5446], ["O", 0.2431, 0.4307, 0.649], ["O", 0.6333, 0.6184, 0.8093], ["Si", 0.6577, 0.9947, 0.5755], ["O", 0.6705, 0.7033, 0.7005], ["O", 0.9362, 0.431, 0.5494], ["O", 0.9016, 0.2148, 0.6863], ["O", 0.2194, 0.7099, 0.2508], ["O", 0.0852, 0.3694, 0.8767], ["Hf", 0.9956, 0.0356, 0.5859], ["Si", 0.9124, 0.3824, 0.335], ["O", 0.3692, 0.5406, 0.7881], ["Si", 0.3451, 0.8421, 0.2803], ["O", 0.3997, 0.9987, 0.2616], ["Si", 0.7444, 0.7689, 0.2503], ["Hf", 0.401, 0.5322, 0.3554], ["Hf", 0.9673, 0.1886, 0.7581], ["O", 0.6771, 0.5462, 0.5121], ["O", 0.5098, 0.4647, 0.3245], ["O", 0.3096, 0.8311, 0.3402], ["Si", 0.5865, 0.8594, 0.3177], ["O", 0.4105, 0.719, 0.7058], ["O", 0.3626, 0.6756, 0.474], ["Si", 0.56, 0.4874, 0.563], ["O", 0.2759, 0.5274, 0.3033], ["O", 0.8884, 0.4952, 0.6489], ["O", 0.0292, 0.9923, 0.6537], ["O", 0.6769, 0.1154, 0.2098], ["Si", 0.8401, 0.5781, 0.3743], ["O", 0.9654, 0.6568, 0.4801], ["Si", 0.8774, 0.8938, 0.4935], ["Hf", 0.4787, 0.0599, 0.6625], ["O", 0.2721, 0.9257, 0.6315], ["Hf", 0.3014, 0.4532, 0.4776], ["Hf", 0.6058, 0.1497, 0.2714], ["O", 0.0026, 0.9069, 0.457], ["O", 0.7804, 0.0047, 0.6187], ["O", 0.1708, 0.0447, 0.7581], ["O", 0.7314, 0.5705, 0.4164], ["O", 0.7043, 0.4678, 0.5888], ["O", 0.9903, 0.309, 0.3646], ["O", 0.4723, 0.8026, 0.2728], ["O", 0.7128, 0.8445, 0.2041], ["Si", 0.3432, 0.9505, 0.4847], ["Hf", 0.8911, 0.5835, 0.5454], ["O", 0.0552, 0.7256, 0.583], ["Si", 0.7187, 0.4062, 0.6431], ["O", 0.0472, 0.7451, 0.6956], ["O", 0.3062, 0.8519, 0.5356], ["O", 0.2465, 0.3858, 0.4004], ["Hf", 0.1538, 0.9486, 0.6893], ["Hf", 0.3329, 0.2621, 0.7403], ["O", 0.6046, 0.8469, 0.5483], ["O", 0.0637, 0.3591, 0.4613], ["O", 0.4928, 0.5408, 0.4359], ["Hf", 0.9294, 0.2533, 0.5201], ["O", 0.88, 0.2837, 0.7906], ["O", 0.6242, 0.017, 0.3266], ["Si", 0.1635, 0.5487, 0.2689], ["O", 0.9152, 0.0545, 0.507], ["O", 0.1117, 0.5422, 0.6838], ["O", 0.6495, 0.2411, 0.6475], ["O", 0.9204, 0.8316, 0.7826], ["O", 0.7927, 0.2756, 0.3008], ["Hf", 0.251, 0.5356, 0.8512], ["O", 0.2668, 0.6847, 0.6031], ["O", 0.6512, 0.4582, 0.6851], ["O", 0.1243, 0.9531, 0.853], ["O", 0.4067, 0.5011, 0.8739], ["Si", 0.0362, 0.7849, 0.4407], ["Si", 0.6333, 0.4799, 0.2863], ["O", 0.4389, 0.3429, 0.8011], ["Hf", 0.7248, 0.7866, 0.7665], ["Si", 0.5755, 0.5513, 0.6757], ["O", 0.9861, 0.7268, 0.3851], ["O", 0.1862, 0.5773, 0.3987], ["H", 0.7761, 0.1694, 0.2027], ["H", 0.1565, 0.4795, 0.1899], ["H", 0.6518, 0.8836, 0.2092], ["H", 0.9789, 0.9103, 0.2478], ["H", 0.3282, 0.7956, 0.8934], ["H", 0.1175, 0.8633, 0.859], ["H", 0.0622, 0.2822, 0.8927], ["H", 0.9321, 0.4616, 0.8752]]}, "definitions": "The barrier for holes is the channel's valence edge less the insulator's, and that for electrons is the insulator's conduction edge less the channel's. By our own rule, the glass's valence edge passes over one filled level for every 20 anions, which in oxides usually puts it 0.2 to 0.7 eV under the highest, and with nitrogen can put it further. Its conduction edge passes over up to as many empty levels that are spread over fewer than ten atoms.", "run_times": ["r²SCAN and HSE06 on the channel in our DFT code, 2 runs (3 to 12 atoms): 22 to 28 s each on 16 vCPUs (AMD EPYC, Intel Xeon).", "melt, quench and vibrations of the glass with PET-MAD, 6 runs (105 atoms): 2,410 to 2,754 s each on 4 vCPUs (AMD EPYC).", "r²SCAN relaxation of the glass in our DFT code, 6 runs (105 atoms): 123 to 707 s each on 16 vCPUs (AMD EPYC, Intel Xeon).", "levels of the glass in our DFT code, once with HSE06 and twice with dielectric-dependent PBE0, 6 runs (105 atoms): 325 to 522 s each on 16 vCPUs (AMD EPYC).", "melt and quench of the film with PET-MAD, 16 runs (132 atoms): 745 to 2,670 s each on 4 vCPUs (AMD EPYC, Intel Xeon).", "relaxation of the sheet on the film with PET-MAD and D3, 16 runs (168 atoms): 366 to 956 s each on 4 vCPUs (AMD EPYC, Intel Xeon).", "r²SCAN+rVV10 relaxation of the stack in our DFT code, 16 runs (168 atoms): 78 to 329 s each on 16 vCPUs (AMD EPYC, Intel Xeon)."]}